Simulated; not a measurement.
{"formula": "CrN", "space_group": "P6_3/mmc", "property": "phonon spectrum", "method": {"name": "harmonic phonons by finite displacements in r²SCAN", "program": "The DFT code for the forces and phonopy 4.13 for the interpolation, with our own scripts for the force constants and sums", "known_error": "In our tests of r²SCAN on magnetic insulators, mostly with a U, the highest optical frequency at Γ, without any longitudinal shift, was typically 1% from the measured one and at worst 35% (17 crystals), and the entropy, which lacks the spins' part, up to 22% too low (4)."}, "notes": ["The force constants are from frozen waves at 12 distinct wavevectors, on a superlattice that is at least 9 Å across.", "In its magnetic state the force constants repeat in a cell 2 times the primitive one, in which modes are counted.", "The LO–TO splitting is from Born charges and ε∞ found by perturbation theory with PBEsol+U, on the crystal as relaxed in PBEsol+U, with a U of 2.8 eV on Cr, so the longitudinal modes and the highest frequency are less sure than the rest.", "The modes are counted in a larger cell than the crystal's primitive one, and each wave holds several of the crystal's own. So Γ, the zone's boundary and a wave that doubles the cell are here the larger cell's, and no frequency counts as the crystal's value at one of those.", "On a superlattice under 10 Å across the displacements may be off by 5% or more, since it has few of the long waves on which they rest.", "The sums over the modes are given whether or not the crystal survives to each temperature, and leave out anharmonicity, thermal expansion and the spins' part.", "An instability between the calculated wavevectors could be missed, as could a weak one to a uniform strain.", "The Debye temperature is that of a Debye spectrum with the same mean frequency, and can lie far from the usual one, which rests on the sound waves.", "The dispersion's lines are in the reciprocal axes of the conventional cell, and run from Γ up to the wave that doubles the cell in which modes are counted, so each point also has the modes that are folded onto it. A point with * is interpolated, which is least sure for the lowest branches, and can make a real mode imaginary. At ζ = 0 the longitudinal modes have their shift for that direction. On a superlattice under 10 Å across, a low mode with * can be off by half or more, as one was in our test of HfVGe. The moments make some equivalent directions unlike. Each line is only one of those, and its indices don't say which.", "Wavevectors q are in the reciprocal axes of the conventional cell.", "The remaining notes are on the crystal's structure and ground state.", "r²SCAN can choose the wrong magnetic order, or give one to a crystal that really has none."], "caution": "The crystal's structure or ground state is in some doubt; see the notes after the results.", "values": {"has_imaginary_modes": false, "highest_frequency_cm-1": 691, "dispersion_in_the_larger_cell_cm-1": {"(ζ, 0, 0)": {"ζ = 0": [0, 0, 0, 198, 226, 232, 246, 290, 303, 349, 376, 383, 433, 470, 525, 530, 542, 560, 577, 581, 628, 635, 661, 689], "ζ = 1/8*": [87, 94, 142, 200, 232, 236, 259, 289, 305, 349, 372, 407, 421, 490, 523, 540, 547, 549, 574, 588, 620, 641, 644, 689], "ζ = 1/4*": [155, 160, 203, 241, 246, 252, 278, 284, 309, 350, 357, 393, 461, 514, 525, 531, 549, 556, 572, 596, 600, 616, 651, 686], "ζ = 3/8*": [185, 198, 207, 242, 246, 252, 287, 309, 339, 351, 362, 367, 470, 474, 535, 546, 560, 562, 569, 571, 604, 621, 663, 680], "ζ = 1/2": [192, 192, 224, 224, 248, 248, 301, 301, 350, 350, 369, 369, 454, 454, 545, 545, 561, 561, 570, 570, 618, 618, 671, 671]}, "(ζ, ζ, 0)": {"ζ = 0": [0, 0, 0, 198, 226, 232, 246, 290, 303, 349, 376, 383, 434, 470, 530, 530, 542, 560, 560, 577, 628, 653, 661, 685], "ζ = 1/6*": [170, 170, 190, 190, 242, 242, 293, 293, 298, 298, 380, 380, 482, 482, 537, 537, 555, 555, 581, 581, 599, 599, 676, 676], "ζ = 1/4*": [155, 160, 203, 241, 246, 252, 278, 284, 309, 350, 357, 393, 461, 514, 525, 531, 549, 556, 572, 596, 600, 616, 651, 686], "ζ = 1/3*": [168, 192, 212, 242, 246, 271, 272, 319, 322, 339, 342, 383, 478, 510, 517, 529, 551, 567, 582, 584, 604, 617, 643, 690], "ζ = 1/2": [192, 192, 224, 224, 248, 248, 301, 301, 350, 350, 369, 369, 454, 454, 545, 545, 561, 561, 570, 570, 618, 618, 671, 671]}, "(0, 0, ζ)": {"ζ = 0": [0, 0, 0, 198, 227, 232, 246, 290, 303, 349, 383, 433, 470, 523, 530, 542, 548, 560, 577, 597, 609, 628, 661, 682], "ζ = 1/8*": [52, 52, 86, 210, 224, 230, 248, 288, 307, 346, 380, 425, 476, 523, 530, 541, 549, 562, 578, 596, 612, 629, 660, 679], "ζ = 1/4*": [100, 102, 168, 215, 221, 240, 253, 284, 317, 338, 371, 402, 492, 524, 530, 540, 551, 565, 579, 593, 619, 633, 656, 671], "ζ = 3/8*": [142, 144, 200, 204, 244, 260, 273, 277, 324, 330, 358, 363, 511, 525, 529, 536, 555, 563, 582, 590, 630, 640, 650, 661], "ζ = 1/2": [176, 176, 179, 179, 269, 269, 302, 302, 309, 309, 345, 345, 527, 527, 527, 527, 559, 559, 586, 586, 641, 641, 650, 650]}}, "density_of_states": {"bin_width_cm-1": 40, "percent_of_modes": [0, 0, 1, 1, 4, 10, 10, 10, 10, 3, 1, 1, 8, 13, 10, 8, 7, 1]}, "mean_frequency_cm-1": 423, "mean_frequency_by_element_cm-1": {"Cr": 291, "N": 555}, "debye_temperature_of_the_mean_frequency_K": 812, "widest_gap_cm-1": 0, "zero_point_energy_meV_per_atom": 78.7, "vibrational_free_energy_meV_per_atom": {"50 K": 79, "100 K": 78, "200 K": 74, "298 K": 63, "600 K": -4, "1000 K": -146}, "vibrational_entropy_J_per_K_mol_atoms": {"50 K": 0.2, "100 K": 1.7, "200 K": 7.5, "298 K": 13.6, "600 K": 27.9, "1000 K": 39.9}, "isochoric_heat_capacity_J_per_K_mol_atoms": {"50 K": 0.7, "100 K": 4.5, "200 K": 12.7, "298 K": 17.6, "600 K": 22.7, "1000 K": 24.1}, "isochoric_specific_heat_at_298_K_J_per_g_K": 0.533, "mean_on_site_force_constant_N_per_m": {"Cr": 285, "N": 262}, "rms_displacement_along_one_axis_at_298_K_Å": {"Cr": 0.05, "N": 0.056}, "rms_displacement_along_one_axis_at_0_K_Å": {"Cr": 0.035, "N": 0.048}, "rms_displacement_by_axis_at_298_K_Å": {"Cr": {"c": 0.049, "perpendicular to c": 0.051}, "N": {"c": 0.057, "perpendicular to c": 0.056}}}, "measured": ["Measured on CrN (Fm-3m): heat capacity 52.4 J/(mol K).", "Measured on CrN (Fm-3m): heat capacity 52.3 J/(mol K) (298 K).", "Measured on CrN (Fm-3m): standard entropy 37.4 J/(mol K) (298 K).", "Measured on CrN (Fm-3m): standard entropy 38 J/(mol K) (298 K)."], "structure": {"cell": {"a": 2.863, "c": 4.983}, "sites": [["Cr", "2a", 0, 0, 0], ["N", "2c", "1/3", "2/3", 0.25]], "relaxed_in": "r²SCAN", "starting_structure": "a calculated one from the Open Quantum Materials Database"}, "ground_state": {"method": "r²SCAN", "program": "dft", "energy_above_hull_meV_per_atom": 22, "magnetic_order": "antiferromagnetic"}, "notes_on_the_results": {"notes": ["At Γ the optical modes are at 198, 226, 232, 246, 290, 303, 349, 376, 383, 433, 470, 523, 530, 542, 548, 560, 577, 597, 628, 661 and 682 cm⁻¹. That is without the field of a longitudinal wave, with which the highest is 690 cm⁻¹.", "On the zone's boundary, where a wave doubles the cell, the lowest mode at each point is 155 cm⁻¹ at q = (1/4, 0, 0), 176 cm⁻¹ at q = (0, 0, 1/2), 192 cm⁻¹ at q = (1/2, 0, 0), 194 cm⁻¹ at q = (1/4, 1/4, 0), 212 cm⁻¹ at q = (1/4, 0, 1/2), 241 cm⁻¹ at q = (1/2, 0, 1/2) and 250 cm⁻¹ at q = (1/4, 1/4, 1/2). The softest has 94% of its kinetic energy on Cr, and moves the atoms mostly along c. Cr moves furthest.", "The spectrum has no gap wider than 6 cm⁻¹.", "The forces are those of its calculated antiferromagnetic order at 0 K.", "The remaining notes are on the crystal's structure and ground state.", "The crystal lies 22 meV per atom above another structure of this formula, a measured one (COD 9016422) in space group Fm-3m.", "A non-collinear magnetic order, of which none was calculated, is likely to be lower.", "In its magnetic order, a distortion strains the crystal by up to 0.7% and shifts atoms by up to 0.06 Å, which is averaged out in the structure that is given.", "Without a U, the gap in r²SCAN of a compound with moments on an open d shell can be several times too narrow."]}, "run_times": {"this_property": ["r²SCAN single point (16 atoms, 192 k-points, spin-polarised): 20 s on 4 vCPUs (AMD EPYC).", "r²SCAN single point, 47 runs (spin-polarised): from 13 s (16 atoms, 192 k-points) to 88 s (32 atoms, 96 k-points) on 16 vCPUs (AMD EPYC), summing to 31 min.", "PBEsol+U single point, 2 runs (16 atoms, spin-polarised): 7 s (72 k-points) and 12 s (256 k-points) on 4 vCPUs (AMD EPYC).", "PBEsol+U relaxation (16 atoms, 72 k-points, spin-polarised, 8 steps): 17 s on 4 vCPUs (AMD EPYC).", "PBEsol+U single point with band energies, 2 runs (16 atoms, 256 k-points, spin-polarised): 9 s (bands at 96 k-points) and 9 s (bands at 48 k-points) on 16 vCPUs (AMD EPYC).", "PBEsol+U single point with band energies, 2 runs (16 atoms, 256 k-points, spin-polarised): 13 s (bands at 10 k-points) and 18 s (bands at 20 k-points) on 4 vCPUs (AMD EPYC).", "PBEsol+U DFPT permittivity and Born charges with their ground state (16 atoms, 150 k-points, 1,440-point k-mesh for the field's response in a reduced basis, spin-polarised): 8.6 min on 16 vCPUs (AMD EPYC).", "phonopy, phonon spectrum and thermal properties from given force constants (8 atoms): 2 s on 4 vCPUs (Intel Xeon).", "phonopy, phonon density of states from given force constants (8 atoms): 2 s on 4 vCPUs (Intel Xeon).", "phonopy, phonon dispersion from given force constants (8 atoms): 2 s on 4 vCPUs (Intel Xeon).", "Together these used 11 vCPU-hours."]}}